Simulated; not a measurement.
{"formula": "CdInAsS", "space_group": "R3m", "property": "infrared spectrum", "method": {"name": "r²SCAN+rVV10, from the harmonic vibrations at Γ and the Born charges, with the response to a field in r²SCAN", "program": "dft", "known_error": "In our tests of r²SCAN on 200 measured infrared and Raman lines of 41 crystals, half of the frequencies were within 1.6% and nine in ten within 7%, soft ones worst, but no intensity was compared with a measurement."}, "notes": ["By symmetry, the optical modes are 3A1 + 3E, seen in both Raman and infrared spectra.", "Only a few kinds of bond are examined in naming a mode's motion, so it may also stretch others.", "The lines are at their harmonic, transverse frequencies. Stability away from Γ wasn't calculated. Intensities are areas, averaged over directions and for a mole of the formula as it's written. A relative one has the largest as 100. Brackets give the direction of the field that is absorbed. Only the main shares of the kinetic energy are given."], "caution": "The crystal's structure or ground state is in some doubt; see the notes after the results.", "values": {"infrared_active_lines": 6, "strongest_line_cm-1": 215, "its_intensity_km_per_mol": 562, "total_intensity_km_per_mol": 1136, "highest_polar_longitudinal_frequency_cm-1": 314, "lines": [{"frequency_cm-1": 41, "symmetry": "E (⊥ c)", "relative_intensity": 0, "raman_active": true, "kinetic_energy": "Cd 49%, In 27%, As 16%"}, {"frequency_cm-1": 142, "symmetry": "A1 (∥ c)", "relative_intensity": 3, "raman_active": true, "kinetic_energy": "Cd 52%, In 42%"}, {"frequency_cm-1": 205, "symmetry": "A1 (∥ c)", "relative_intensity": 24, "raman_active": true, "kinetic_energy": "As 73%"}, {"frequency_cm-1": 215, "symmetry": "E (⊥ c)", "relative_intensity": 100, "raman_active": true, "kinetic_energy": "S 77%, Cd 17%"}, {"frequency_cm-1": 230, "symmetry": "E (⊥ c)", "relative_intensity": 23, "raman_active": true, "kinetic_energy": "As 59%, In 35%", "motion": "stretches In–As"}, {"frequency_cm-1": 278, "symmetry": "A1 (∥ c)", "relative_intensity": 52, "raman_active": true, "kinetic_energy": "S 85%", "motion": "stretches In–S"}]}, "structure": {"cell": {"a": 4.232, "c": 20.628}, "sites": [["Cd", "3a", 0, 0, 0], ["In", "3a", 0, 0, 0.4981], ["As", "3a", 0, 0, 0.8733], ["S", "3a", 0, 0, 0.3753]], "relaxed_in": "r²SCAN+rVV10", "starting_structure": "a calculated one, made by putting other elements into a structure from the Materials Project or the Crystallography Open Database and relaxing it with the learned potential PET-OMat"}, "ground_state": {"method": "r²SCAN+rVV10", "program": "dft", "energy_above_hull_meV_per_atom": 20, "magnetic_order": "none"}, "notes_on_the_results": {"notes": ["The Born charges, as means over directions and each element's atoms, are 2.20 for Cd, 2.63 for In, −2.21 for As and −2.61 for S.", "The remaining notes are on the crystal's structure and ground state.", "At its size, the gap in r²SCAN+rVV10 is typically 20 to 40% too narrow, by our tests, and can be under half the real one."]}, "run_times": {"this_property": ["r²SCAN+rVV10 finite-difference Γ-point phonons with their ground state (4 atoms, 392 k-points): 17 s on 16 vCPUs (AMD EPYC).", "r²SCAN DFPT permittivity and Born charges with their ground state (4 atoms, 392 k-points, further k-points of its own for the field's response): 1.8 min on 4 vCPUs (Intel Xeon 6975P-C).", "Together these used 12 vCPU-minutes."]}}